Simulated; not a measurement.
{"formula": "Sc2SnSe", "space_group": "Pmmn", "property": "band gap", "method": {"name": "HSE06, without phonons or spin–orbit coupling, but for the values that name the coupling", "program": "dft", "known_error": "In our tests HSE06 closed several narrow gaps, of up to 0.3 eV, and an optical one of 0.75 eV. A zero can also be false where the real crystal has a lower symmetry."}, "notes": ["The calculation keeps the crystal's symmetry, so it could miss a gap that needs orbitals or charges to order, or atoms to pair."], "values": {"band_gap_eV": 0.0, "band_gap_with_spin_orbit_eV": 0.0}, "structure": {"origin_choice": 2, "cell": {"a": 3.847, "b": 5.745, "c": 8.303}, "sites": [["Sc", "2a", 0.25, 0.25, 0.1179], ["Sc", "2a", 0.25, 0.25, 0.641], ["Sn", "2b", 0.25, 0.75, 0.624], ["Se", "2b", 0.25, 0.75, 0.117]], "relaxed_in": "r²SCAN", "starting_structure": "a calculated one from the Alexandria database"}, "ground_state": {"method": "r²SCAN", "program": "dft", "energy_above_hull_meV_per_atom": 68, "band_gap_eV": 0.0, "band_gap_with_spin_orbit_eV": 0.0, "magnetic_order": "none"}, "notes_on_the_results": {"notes": ["When HSE06 is made self-consistent with spin–orbit coupling, there is still no gap."]}, "run_times": {"this_property": ["HSE06 single point with band energies (8 atoms, 108 k-points, bands at 9 k-points): 63 s on 16 vCPUs (Intel Xeon).", "r²SCAN+SOC single point with band energies (8 atoms, 144 k-points, with a search for the band edges over many further k-points): 35 s on 16 vCPUs (Intel Xeon).", "HSE06+SOC single point with band energies (8 atoms, 108 k-points, bands at 4 k-points): 5.8 min on 32 vCPUs (Intel Xeon).", "Together these used 3.5 vCPU-hours."]}}